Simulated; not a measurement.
{"subject": "Diffusion of one Ga adatom on Ir(110)", "series": ["Adatoms on Ir(110), in which the adatom changes", "Ga adatoms on metals' fcc (110) faces, in which the substrate's metal changes"], "substrate": "The cell has Ir₈₄ and one adatom, in 10.83 × 11.49 Å at 90°, and is 23.6 Å high. It was cut from the fcc crystal (a = 3.830 Å in PBEsol), with close-packed rows along x, and its lowest 36 atoms are held. The clean slab was relaxed in each semilocal method, also from one random shake, which found nothing lower by over 0.02 eV. No other reconstruction was tried, whatever the real face does.", "method": {"PBEsol": "Plane-wave PAW in the DFT code, with a cutoff of 420 eV (the middle of a smooth one), 3 × 3 k-points centred on Γ, Gaussian smearing of 0.15 eV extrapolated to zero, and a dipole correction. Sites and saddles were run without spin, unless a test of each found a lower magnetic state. Each site and saddle is converged to 0.03 eV/Å on DFT's own forces, and each saddle's DFT curvature along its path is negative or nearly zero, unless a doubt says otherwise. Forces had an SCF tolerance of 1e-6 eV an atom, which is looser than the default. Each energy had the default, and the program's search for lower electronic states. In a magnetic slab that search keeps the order of the slab's moments.", "r²SCAN+rVV10": "Converged in the same way at its own lattice constant (+0.1%), with a cutoff of 570 eV. Its points began at PBEsol's, and it had no search of its own for other sites or paths.", "RPBE": "Converged in the same way at its own lattice constant (+1.5%), with a cutoff of 420 eV. Its points began at PBEsol's, and it had no search of its own for other sites or paths.", "search": "The learned potential PET-MAD-S v1.6.0, corrected to this case's 20 PBEsol points, proposed the structures. From 9 unlike places it found 1 site and traced 2 paths between sites, and 2 exchanges with one surface atom, of which DFT followed the lowest if it came within about 0.6 eV of the hops. Every energy here is DFT's, but which sites a saddle joins, and the stability of each point in other directions, rest on that corrected potential.", "left_out": "The energies have no zero-point or thermal part, and no spin–orbit coupling. The cell is neutral, and the surface has no defects but those named."}, "known_errors": ["Against 87 measured barriers on flat faces, mostly of metals, r²SCAN+rVV10's median error is 26% (0.08 eV), more often too high than too low, which misses our mark of 20%. Between cases that share an adatom or a substrate and differ by over 0.1 eV, it has the right order in 169 of 186 pairs, with a mean error of 47% of the mean difference. The measurements have errors too, and those of different laboratories sometimes differ severalfold. On the 67 that all three have, the median errors are 25% in r²SCAN+rVV10, 26% in PBEsol and 19% in RPBE.", "Against 26 measured adsorption energies of metal atoms, nearly all on metals, r²SCAN+rVV10's median error is 26% (0.53 eV; always guessing the measured median gives 15%), and it binds too strongly in 21. That misses our mark of 10%.", "A harder search from other starts, begun on another potential, was made for 24 random cases of this sort. It changed none of 31 barriers by over 0.03 eV, and 2 more had a value in only one of the searches. Rearranged structures are only met by chance, and it met one over 0.1 eV below the usual search's lowest in 1 of those cases. In one its lowest site was 1.6 eV (20%) higher.", "In 15 random cases on flat metals, two more layers with a finer k-mesh and more vacuum changed barriers by a mean of 0.01 eV (2% of their mean size) and at most 0.03 eV, and adsorption energies by a mean of 0.04 eV (1% or less of their mean size) and at most 0.14 eV. In 1 case the larger cell gave no barrier. In one more the two cells' lowest sites were unlike structures, 2.8 eV apart.", "In 11 random cases on flat metals, a wider cell changed barriers by a mean of 0.01 eV (3% of their mean size) and at most 0.07 eV, and adsorption energies by a mean of 0.04 eV (1% of their mean size) and at most 0.11 eV. In one more the two cells' lowest sites were unlike structures, 1.1 eV apart."], "meanings": "An adsorption energy is from the clean slab and the free atom, and is negative where the atom binds. A barrier for hopping is the highest saddle on the lowest route that was found from the adatom's lowest site to a copy of it, less that site's energy. A structure counts as rearranged, and not as a site, if an atom of the slab has left its place, or if the adatom lies over 2 Å below where it would touch the slab from above (by covalent radii). In an exchange the adatom takes a surface atom's place, and that atom becomes the adatom. Its barrier also counts from the lowest site.", "doubts": ["Some of these results are doubtful; see the notes after them."], "energies_eV": {"barrier for hopping, in the easiest direction": {"PBEsol": 0.262, "r²SCAN+rVV10": 0.252, "RPBE": 0.188}, "barrier for hopping, in any other direction": {"PBEsol": 1.02, "r²SCAN+rVV10": 0.99, "RPBE": 0.754}, "barrier for exchange with a surface atom": {"PBEsol": 1.213, "r²SCAN+rVV10": 1.107, "RPBE": 1.013}, "adsorption energy": {"PBEsol": -4.957, "r²SCAN+rVV10": -4.938, "RPBE": -3.919}}, "agreement_between_methods": ["The barrier for hopping spans 0.074 eV among these 3 methods, or 32% of their mean size.", "The adsorption energy spans 1.038 eV among these 3 methods, or 23% of their mean size.", "Of the easiest hop and exchange, the easiest hop is lower in PBEsol, r²SCAN+rVV10 and RPBE.", "They agree on the sign of each energy that more than one of them gives."], "rates_per_second": {"about": "At 25, 100, 250 and 400 °C, for crossing one copy of that saddle from the site that its barrier counts from, by transition-state theory with no tunnelling or recrossing. Every method takes PBEsol's prefactors, which treat the adatom alone, on a held slab, as a quantum harmonic oscillator. The prefactors haven't been checked against measurements, and an error of 0.1 eV in a barrier changes a rate 49-fold at 25 °C and 5.6-fold at 400 °C.", "hopping, in the easiest direction": {"prefactor": "1.8e12, 1.8e12, 1.8e12, 1.8e12 (from vibrations of 2.4, 4.4 and 5.4 THz at the site, and 4.8 and 6.6 THz across the saddle)", "PBEsol": "6.5e7, 5.1e8, 5.3e9, 1.9e10", "r²SCAN+rVV10": "9.6e7, 7.0e8, 6.6e9, 2.3e10", "RPBE": "1.2e9, 5.1e9, 2.7e10, 6.9e10", "fastest_over_slowest": "18, 10, 5.2, 3.6"}, "hopping, in any other direction": {"prefactor": "2.7e12, 2.7e12, 2.6e12, 2.6e12 (from vibrations of 2.4, 4.4 and 5.4 THz at the site, and 3.8 and 5.7 THz across the saddle)", "PBEsol": "1.5e-5, 4.4e-2, 4.0e2, 6.1e4", "r²SCAN+rVV10": "4.9e-5, 1.1e-1, 7.7e2, 1.0e5", "RPBE": "4.8e-1, 1.7e2, 1.4e5, 6.0e6", "fastest_over_slowest": "3.1e4, 3.9e3, 3.7e2, 98"}, "exchange with a surface atom": {"prefactor": "1.8e12, 1.8e12, 1.8e12, 1.8e12 (assumed to be that for hopping in the easiest direction, so these rates may be tenfold off or more)", "PBEsol": "5.5e-9, 7.3e-5, 3.6e0, 1.5e3", "r²SCAN+rVV10": "3.4e-7, 2.0e-3, 3.8e1, 9.1e3", "RPBE": "1.3e-5, 3.7e-2, 3.1e2, 4.6e4", "fastest_over_slowest": "2.4e3, 5.0e2, 84, 31"}}, "routes_in_PBEsol": {"barrier for hopping, in the easiest direction": "The route runs along the close-packed rows. On the corrected potential the route has 1 move, of 2.7 Å, and advances by (2.7, 0.0) Å.", "barrier for hopping, in any other direction": "The route runs across the close-packed rows. On the corrected potential the route has 1 move, of 3.8 Å, and advances by (0.0, -3.8) Å.", "barrier for exchange with a surface atom": "On the corrected potential the Ir atom that is pushed out ends 4.7 Å from where the adatom was, across the close-packed rows."}, "sites_and_saddles_in_PBEsol": {"lowest site": {"place": "a hollow of the trough", "nearest_neighbours_A": "1 Ir at 2.54, 4 Ir at 2.64", "height_over_the_clean_slab's_outermost_atom_A": 1.26, "most_displaced_atom_of_the_slab": "Ir, by 0.11 Å", "adatom's_Bader_charge_e": 0.46, "adatom's_Hirshfeld_moment_muB": 0.0, "change_in_the_work_function_eV": -0.04, "atoms_around_the_adatom_A": "Ga 0.00 0.00 0.00; Ir 0.00 0.00 -2.54; Ir -1.36 1.91 -1.22; Ir -1.36 -1.91 -1.22; Ir 1.36 1.91 -1.22; Ir 1.36 -1.91 -1.22; Ir -2.73 0.00 -2.44; Ir 2.73 0.00 -2.44"}, "saddle of the hop in the easiest direction": {"energy_over_the_lowest_site_eV": 0.262, "place": "a long bridge, in the trough", "nearest_neighbours_A": "2 Ir at 2.41, 2 Ir at 2.87", "height_over_the_clean_slab's_outermost_atom_A": 1.36, "most_displaced_atom_of_the_slab": "Ir, by 0.10 Å", "adatom's_Bader_charge_e": 0.54, "adatom's_Hirshfeld_moment_muB": 0.0, "change_in_the_work_function_eV": -0.12, "adatom's_rough_share_of_the_motion_along_the_path": 0.99, "atoms_around_the_adatom_A": "Ga 0.00 0.00 0.00; Ir 0.00 -2.01 -1.32; Ir 0.00 2.01 -1.32; Ir -1.36 0.00 -2.53; Ir 1.36 0.00 -2.53; Ir -2.72 -1.93 -1.35; Ir 2.72 -1.93 -1.35; Ir -2.72 1.93 -1.35; Ir 2.72 1.93 -1.35"}, "saddle of the hop in another direction": {"energy_over_the_lowest_site_eV": 1.02, "place": "a short bridge, on a row", "nearest_neighbours_A": "2 Ir at 2.44", "height_over_the_clean_slab's_outermost_atom_A": 2.02, "most_displaced_atom_of_the_slab": "Ir, by 0.09 Å", "adatom's_Bader_charge_e": 0.45, "adatom's_Hirshfeld_moment_muB": 0.0, "change_in_the_work_function_eV": -0.2, "adatom's_rough_share_of_the_motion_along_the_path": 1.0, "atoms_around_the_adatom_A": "Ga 0.00 0.00 0.00; Ir 1.43 0.00 -1.97; Ir -1.43 0.00 -1.97; Ir 0.00 1.91 -3.20; Ir 0.00 -1.91 -3.20; Ir -1.35 3.82 -2.02; Ir 1.35 3.82 -2.02; Ir -1.35 -3.83 -2.02; Ir 1.35 -3.83 -2.02; Ir -4.07 0.00 -2.02; Ir 4.07 0.00 -2.02"}, "saddle of the exchange": {"energy_over_the_lowest_site_eV": 1.213, "nearest_neighbours_A": "1 Ir at 2.44, 1 Ir at 2.51, 1 Ir at 2.61, 1 Ir at 2.71", "height_over_the_clean_slab's_outermost_atom_A": 0.77, "most_displaced_atom_of_the_slab": "Ir, by 1.53 Å, with its neighbours 1 Ga at 2.44, 1 Ir at 2.47, 1 Ir at 2.65, 2 Ir at 2.70 Å", "adatom's_Bader_charge_e": 0.57, "adatom's_Hirshfeld_moment_muB": 0.0, "change_in_the_work_function_eV": -0.03, "adatom's_rough_share_of_the_motion_along_the_path": 0.4, "atoms_around_the_adatom_A": "Ga 0.00 0.00 0.00; Ir 0.51 -2.39 0.05; Ir -1.27 0.75 -2.03; Ir 1.50 0.73 -2.00; Ir 0.12 2.61 -0.74; Ir -2.60 -1.15 -0.75; Ir 2.76 -1.24 -0.73; Ir 0.13 -1.15 -3.38; Ir -1.20 -3.03 -1.94; Ir -2.60 2.66 -0.77; Ir 2.83 2.66 -0.77; Ir 1.51 -3.10 -2.09"}, "end of the exchange": {"nearest_neighbours_A": "1 Ir at 2.59, 1 Ir at 2.64, 2 Ir at 2.70, 1 Ir at 2.77, 2 Ir at 2.85, 1 Ir at 2.91", "height_over_the_clean_slab's_outermost_atom_A": 0.25, "most_displaced_atom_of_the_slab": "Ir, by 2.63 Å, with its neighbours 1 Ir at 2.47, 1 Ir at 2.51, 1 Ga at 2.59, 1 Ir at 2.61, 1 Ir at 2.73 Å", "place": "in the place of the atom that it pushed out", "adatom's_Bader_charge_e": 0.65, "adatom's_Hirshfeld_moment_muB": 0.0, "change_in_the_work_function_eV": -0.08, "atoms_around_the_adatom_A": "Ga 0.00 0.00 0.00; Ir 1.60 -1.78 0.98; Ir -2.63 0.02 -0.24; Ir -1.22 1.93 -1.44; Ir -1.25 -1.89 -1.48; Ir 1.48 1.88 -1.40; Ir 0.14 0.01 -2.85; Ir 1.48 -1.89 -1.53; Ir 2.91 -0.04 -0.19; Ir 0.14 -3.75 -0.22; Ir -2.57 0.02 -2.85; Ir 0.14 3.84 -0.26; Ir 2.84 0.03 -2.86"}}, "clean_surface": {"work_function_eV": {"PBEsol": 5.07, "r²SCAN+rVV10": 5.05, "RPBE": 4.83}, "top_layer's_d_band_centre_from_the_Fermi_level_eV": {"PBEsol": {"Ir": -2.09}}, "largest_Hirshfeld_moment_of_an_atom_muB": {"PBEsol": 0.0, "r²SCAN+rVV10": 0.41, "RPBE": 0.0}}, "free_atom": {"moment_muB": {"PBEsol": 1.0, "r²SCAN+rVV10": 1.0, "RPBE": 1.0}}, "notes_on_the_results": {"doubts": ["For the lowest site, saddle of the hop in the easiest direction, saddle of the hop in another direction, saddle of the exchange and clean slab, the program warned in r²SCAN+rVV10 that it couldn't confirm the electronic state as the lowest.", "The clean slab is magnetic in r²SCAN+rVV10 (up to 0.41 μB on an atom), but not in PBEsol and RPBE. That magnetism may be an error of the functional, which its values then carry."]}, "run_times": ["r²SCAN+rVV10 relaxation of a bulk metal in the DFT code (1 atoms): 12 s on 8 vCPUs (AMD EPYC).", "r²SCAN+rVV10 relaxation of a clean slab (84 atoms): 2,723 s on 16 vCPUs (AMD EPYC).", "PBEsol relaxation of a bulk metal in the DFT code (1 atoms): 8 s on 8 vCPUs (AMD EPYC).", "PBEsol relaxation of a clean slab, 2 runs (84 atoms): 101 to 340 s each on 16 vCPUs (AMD EPYC).", "search for sites and paths on the learned potential PET-MAD-S v1.6.0 (85 atoms): 90 s on 8 vCPUs (Intel Xeon).", "PBEsol single points that steer the search in the DFT code, 2 runs (85 atoms): 18 to 19 s each on one H100.", "search for sites and paths on the learned potential PET-MAD-S v1.6.0, corrected to the DFT points so far, 2 runs (85 atoms): 259 to 395 s each on 8 vCPUs (AMD EPYC, Intel Xeon).", "PBEsol points that settle a minimum, and its search for lower states, in the DFT code, 2 runs (85 atoms): 39 to 75 s each on one H100.", "PBEsol points that settle a saddle, and its search for lower states, in the DFT code, 3 runs (85 atoms): 35 to 50 s each on one H100.", "PBEsol single point of a clean slab, with the search for lower states, in the DFT code (84 atoms): 331 s on 16 vCPUs (AMD EPYC).", "PBEsol states of a free atom in the DFT code (1 atoms): 41 s on 8 vCPUs (AMD EPYC).", "PBEsol single points for the adatom's vibrations in the DFT code, 3 runs (85 atoms): 19 to 42 s each on one H100.", "r²SCAN+rVV10 single point of a clean slab, with the search for lower states, in the DFT code (84 atoms): 2,561 s on 16 vCPUs (AMD EPYC).", "r²SCAN+rVV10 states of a free atom in the DFT code (1 atoms): 394 s on 8 vCPUs (Intel Xeon).", "r²SCAN+rVV10 points that settle a minimum, and its search for lower states, in the DFT code (85 atoms): 100 s on one H100.", "r²SCAN+rVV10 points that settle a saddle, and its search for lower states, in the DFT code, 3 runs (85 atoms): 108 to 121 s each on one H100.", "RPBE relaxation of a bulk metal in the DFT code (1 atoms): 9 s on 8 vCPUs (AMD EPYC).", "RPBE relaxation of a clean slab, 2 runs (84 atoms): 121 to 388 s each on 16 vCPUs (AMD EPYC).", "RPBE single point of a clean slab, with the search for lower states, in the DFT code (84 atoms): 353 s on 16 vCPUs (AMD EPYC).", "RPBE states of a free atom in the DFT code (1 atoms): 42 s on 8 vCPUs (AMD EPYC).", "RPBE points that settle a minimum, and its search for lower states, in the DFT code (85 atoms): 43 s on one H100.", "RPBE points that settle a saddle, and its search for lower states, in the DFT code, 3 runs (85 atoms): 38 to 45 s each on one H100."]}